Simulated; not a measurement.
{"formula": "Bi2Se3", "space_group": "C2/m", "property": "point defect", "of": {"defect": "Zr on Bi's site", "site": ["Bi", "4i", 0.2331, 0, 0.6989]}, "method": {"name": "DD-RSH-CAM supercell at one k-point, with the atoms held where r²SCAN+rVV10 left them after a search in PBEsol, and corrected for its size", "program": "VASP 6.6.1, with our DFT code for the band gap and the permittivities, and pydefect 0.10.1 for the correction", "known_error": "Seventeen donors' levels were 0.19 eV from measured ones on average, but the six deeper than 0.1 eV were 0.4 off and the worst 1.7."}, "notes": ["Where Zr has a partly filled d or f shell, its levels are less sure, since its structures and spins are r²SCAN's, and a hybrid too can misplace such a shell.", "A shallow level's depth isn't the hybrid's own, since the model takes its mass and permittivity from the study in r²SCAN.", "The remaining notes are on the crystal's structure and ground state.", "The ground state's two gaps alone don't show whether spin–orbit coupling has inverted the bands.", "Without spin–orbit coupling, the gap in r²SCAN+rVV10 of a compound of Pb, Bi or Po can be far wider than the real one, as it is in PbTe and Bi₂Te₃.", "With spin–orbit coupling a gap in r²SCAN+rVV10 is usually too narrow, unless the bands are inverted, so it needn't be nearer the real one than the gap without."], "caution": "Some of these results are doubtful; see the notes after them.", "values": {"host_band_gap_eV": 0.8, "stable_charges": [1, 0], "transition_levels": [{"charges": "+1/0", "above_valence_band_eV": 0.8, "below_conduction_band_eV": 0.0, "kind": "shallow donor"}]}, "structure": {"cell": {"a": 14.923, "b": 4.044, "c": 9.557, "beta": 93.8}, "sites": [["Bi", "4i", 0.0217, 0, 0.2916], ["Bi", "4i", 0.2331, 0, 0.6989], ["Se", "4i", 0.1705, 0, 0.1391], ["Se", "4i", 0.3597, 0, 0.5049], ["Se", "4i", 0.4323, 0, 0.1439]], "relaxed_in": "r²SCAN+rVV10", "starting_structure": "a calculated one from the Materials Cloud three-dimensional crystals database, as copied in the data set Massive Atomic Diversity"}, "ground_state": {"method": "r²SCAN+rVV10", "program": "our DFT code", "energy_above_hull_meV_per_atom": 62, "magnetic_order": "none"}, "notes_on_the_results": {"notes": ["Charges from +1 to −1 were calculated, in a supercell of 50 atoms whose images lie 9.6 Å apart. There, at one mean-value k-point, away from Γ, VASP relaxed ten defect structures with PBEsol, and then, with r²SCAN+rVV10, the best at each charge that the defect held. A relaxation stops, often at its first step in the second functional, once it is predicted to gain under 4 meV more in the first or 8 meV in the second, and that gain is counted. One that runs out of steps may have up to 50 meV left. The size correction (after Kumagai and Oba) uses a static permittivity of 14 to 81 by axis. Of two sites it is on the one that is lowest at a charge of +1, by 0.22 eV in PBEsol. Its other charges were started only there, and on another site its levels may differ.", "VASP then ran DD-RSH-CAM on two of the defect's structures and on the perfect cell, with the atoms held. Those are the states that were stable in r²SCAN or might become so, and the hybrid hasn't tested any other charge. The valence-band top is the perfect cell's highest level, moved by r²SCAN's step from its k-point to the true top, and the gap of 0.8 eV is DD-RSH-CAM's by our DFT code. These values leave out spin–orbit coupling, which narrows the ground state's gap by 0.23 eV. DD-RSH-CAM's share of exact exchange falls from 100% at short range to 7% at long range, which is the inverse of the crystal's electronic permittivity, and is half way between at 0.4 Å.", "As the Fermi level rises through the gap, the defect's charge goes from +1 to 0. (+1/0) is shallow: no deeper state of its electron was found, and a hydrogen-like model with a calculated band mass of 0.2 free-electron masses binds it by under 0.01 eV. No negative state was found to be stable in the gap.", "Counting from the valence-band top, the study from r²SCAN+rVV10's energies, in HSE06's gap of 0.8 eV, has (+1/0) shallow, under 0.01 eV from the conduction-band bottom by a hydrogen-like model.", "At a charge of +1, it has 7 Se at 2.73 to 2.91 Å, where Bi had 5 Se at 2.73 to 3.07 Å, and lies 0.3 Å off the site.", "Places off the site weren't searched at a charge of +1, and so small an ion may lie lower at one. Only the nearest neighbours are listed, so longer bonds may be left out.", "The remaining notes are on the crystal's structure and ground state.", "The crystal lies 62 meV per atom above another structure of this formula, a measured one (COD 9011965) in space group R-3m."]}, "run_times": {"this_property": ["Our DFT code, r²SCAN DFPT permittivity and Born charges with their ground state (10 atoms, 144 k-points, further k-points of its own for the field's response): 2.1 min on 16 vCPUs (AMD EPYC).", "Our DFT code, RPA@r²SCAN dielectric matrix at one q-point with its ground state (10 atoms, 3 k-points, 1,200 empty bands, 150 eV screening cutoff): 23 s on 16 vCPUs (AMD EPYC).", "Our DFT code, DD-RSH-CAM single point (10 atoms, 60 k-points): 2.3 min on 16 vCPUs (AMD EPYC).", "Our DFT code, DD-RSH-CAM's screened stand-in single point with band energies (10 atoms, 60 k-points, bands at 6 k-points): 3.8 min on 16 vCPUs (AMD EPYC).", "Our DFT code, r²SCAN single point, 2 runs (10 atoms): 9 s (40 k-points) and 14 s (144 k-points) on 4 vCPUs (AMD EPYC).", "Our DFT code, r²SCAN single point with band energies (10 atoms, 96 k-points, bands at 140 k-points): 14 s on 16 vCPUs (AMD EPYC).", "Our DFT code, r²SCAN single point with band energies, 5 runs (10 atoms): from 15 s (81 k-points, bands at 4 k-points) to 21 s (96 k-points, bands at 39 k-points) on 4 vCPUs (AMD EPYC), summing to 87 s.", "Our DFT code, HSE06 single point with band energies (10 atoms, 60 k-points, bands at 6 k-points): 3.0 min on 16 vCPUs (AMD EPYC).", "Our DFT code, r²SCAN DFPT Γ-point phonons, permittivity and Born charges with their ground state (10 atoms, 144 k-points, further k-points of its own for the field's response): 2.1 min on 16 vCPUs (AMD EPYC).", "pydefect, finite-size charge corrections, 10 runs: 2 to 4 s each on 4 vCPUs, summing to 25 s.", "Its runs, timed or not, include those on the perfect crystal, and the semilocal search for the defect's structures."]}}